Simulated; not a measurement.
{"formula": "YGaO3", "space_group": "Pnma", "property": "point defect", "of": {"defect": "Mg on Y's site"}, "method": {"name": "HSE06 supercell at one k-point, with the atoms held where r²SCAN left them after a search in PBEsol, and corrected for its size", "program": "VASP 6.6.1, with our DFT code for the band gap and the permittivities, and pydefect 0.10.1 for the correction", "known_error": "Only two deep acceptors' levels were checked, which were 0.06 and 0.13 eV deeper than measured; it binds localised holes less deeply than our study in r²SCAN, by up to 2 eV in the widest gaps."}, "notes": ["Charges from +3 to −1 were calculated, in a supercell of 80 atoms whose images lie 10.5 Å apart. There, at one mean-value k-point, away from Γ, VASP relaxed 14 defect structures with PBEsol, and then, with r²SCAN, the best at each charge that the defect held. A relaxation stops, often at its first step in the second functional, once it is predicted to gain under 4 meV more in the first or 8 meV in the second, and that gain is counted. One that runs out of steps may have up to 50 meV left. The size correction (after Kumagai and Oba) uses a static permittivity of 17.5 to 19.9 by axis.", "Only the nearest neighbours are listed, so longer bonds may be left out.", "The remaining notes are on the crystal's structure and ground state.", "The gap in r²SCAN is typically 20 to 30% too narrow, by our tests."], "caution": "Some of these results are doubtful; see the notes after them.", "values": {"host_band_gap_eV": 5.82, "stable_charges": null, "transition_levels": [{"charges": "+2/0", "above_valence_band_eV": null, "below_conduction_band_eV": null}, {"charges": "0/-1", "above_valence_band_eV": 0.73, "below_conduction_band_eV": 5.08}]}, "structure": {"cell": {"a": 5.536, "b": 7.545, "c": 5.256}, "sites": [["Y", "4c", 0.0671, 0.25, 0.4821], ["Ga", "4a", 0, 0, 0], ["O", "4c", 0.4651, 0.25, 0.6057], ["O", "8d", 0.197, 0.5543, 0.6952]], "relaxed_in": "r²SCAN", "starting_structure": "a calculated one from the Materials Cloud three-dimensional crystals database, as copied in the data set Massive Atomic Diversity"}, "ground_state": {"method": "r²SCAN", "program": "our DFT code", "energy_above_hull_meV_per_atom": 31, "magnetic_order": "none"}, "notes_on_the_results": {"notes": ["VASP then ran HSE06 on four of the defect's structures and on the perfect cell, with the atoms held. Those are the states that were stable in r²SCAN or might become so, and the hybrid hasn't tested any other charge. The valence-band top is the perfect cell's highest level, moved by r²SCAN's step from its k-point to the true top, and the gap of 5.8 eV is HSE06's by our DFT code.", "The study in r²SCAN has these doubts. The closed shell at a charge of +1 came out unstable beside a stable open one, from whose structure it wasn't started. So a lower form or spin of it may have been missed, and its energy and levels aren't settled. By this method a hole also traps itself in the perfect crystal, by 0.55 eV, so no more than the rest of its depth binds it to the defect. The hybrid ran only on its structures, so a level beside a charge of +1 isn't settled here either.", "As the Fermi level rises through the gap, the defect's charge seems to go from +2 to 0, then −1. (+2/0) isn't settled, and came out 0.70 eV above the valence-band top and 5.11 eV below the conduction-band bottom. It takes more than one electron at once (negative U), and there the charge +1 lies 0.11 eV higher. (0/−1) lies 0.73 eV above the valence-band top and 5.08 eV below the conduction-band bottom.", "Counting from the valence-band top, the study from r²SCAN's energies, in the same gap, has (+2/0) unsettled at 0.55 eV; (0/−1) at 1.05 eV. That study's energy at a charge of 0 isn't plain r²SCAN's, whose self-interaction tends to spread a carrier. The trapped hole's energy is taken from its orbital, as calculated in the same structure without that carrier. Not all of that study's levels are settled.", "At a charge of −1, it has 6 O at 2.01 to 2.78 Å, where Y had 8 O at 2.24 to 2.65 Å (of which 2 O are now 2.83 Å away). At a charge of 0, with one unpaired electron and 85% of the atoms' spin on two O, it has 6 O at 2.00 to 2.67 Å, where Y had 8 O at 2.24 to 2.65 Å (of which 2 O are now 2.77 Å away). At a charge of +2, with one unpaired electron and 83% of the atoms' spin on two O, it has 7 O at 2.06 to 2.85 Å, where Y had 8 O at 2.24 to 2.65 Å (of which 1 O is now 3.05 Å away), and lies 0.5 Å off the site, and one O atom has moved 1.5 Å off its site.", "At a charge of +2, HSE06 leaves a force of 0.8 eV/Å, net of any in the perfect cell, on an atom, so that state might gain up to some tenths of an eV by relaxing. With self-interaction taken out, the study in r²SCAN traps a hole 1.05 eV from the valence-band top, at a charge of 0. Methods can differ by half an eV or more on such a carrier, even on one structure.", "HSE06 often makes so wide a gap too narrow, by a few tenths of an eV or, in the widest, by over 2 eV, so levels may lie further from one edge or both than is given, and one just inside the true gap may be missed."]}, "run_times": {"this_property": ["Our DFT code, r²SCAN single point (20 atoms, 54 k-points): 10 s on 4 vCPUs (AMD EPYC).", "Our DFT code, HSE06 single point with band energies (20 atoms, 24 k-points, bands at 2 k-points): 43 s on 16 vCPUs (AMD EPYC).", "Our DFT code, r²SCAN single point with band energies (20 atoms, 96 k-points, bands at 4 k-points): 16 s on 4 vCPUs (AMD EPYC).", "Our DFT code, r²SCAN DFPT Γ-point phonons, permittivity and Born charges with their ground state (20 atoms, 54 k-points, further k-points of its own for the field's response): 30 s on 16 vCPUs (AMD EPYC).", "pydefect, finite-size charge corrections, 27 runs: 2 to 3 s each on 4 vCPUs, summing to 68 s.", "Its runs, timed or not, include those on the perfect crystal, and the semilocal search for the defect's structures."]}}